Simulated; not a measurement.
{"fragment": "SiH3SiH2", "formula": "Si2H5", "covered_by": "Br*, 4 in the cell, or 3.6 a nm²", "face": "Mo(110)", "about": "Part of a network of reactions for the thermal atomic layer deposition of Mo on itself. The slab was cut from the crystal at rev-vdW-DF2's lattice (a = 3.149 Å), and is 6.7 Å thick, with its lowest 50% of atoms held. In rev-vdW-DF2's tests of this slab with Cl, CO and an adatom, a finer k-mesh than the energies' moved an energy of adsorption by up to 0.03 eV (1.5%), a wider cell (where the site was the same) by 0.02 eV (0.8%), and more held layers by 0.02 eV (0.9%), where the percentages are of those energies' mean size. ", "method": "Plane-wave PAW DFT in our DFT code. rev-vdW-DF2 made the structures and vibrations, from starts that learned potentials proposed, and r²SCAN+rVV10, optB88-vdW and RPBE are single points on those structures. optB88-vdW is close kin to rev-vdW-DF2, so their agreement shows little. RPBE has no dispersion, so it binds large fragments too weakly, to the slab and to each other. A star marks what is adsorbed. Energies are electronic, with no zero-point energy unless they say so. PET-MAD ran with D3 dispersion. The slab is Mo64, with its lowest 32 atoms held, in a cell of 1.12 nm² by 22.5 Å, with a dipole correction. Its k-mesh is 2×2 shifted for structures and 3×3 for energies, which are extrapolated from a Gaussian smearing of 0.2 eV. Each energy had a search for lower electronic states. rev-vdW-DF2's also tested for a magnet, and the other methods have spin only where it found one. In a bond or a structure the slab's atoms are marked (s) and the layer's (l), and z is from the slab's highest atom under the layer alone. Atoms count as bonded within 1.22 times the sum of their covalent radii plus 0.1 Å, and hollows of different stacking aren't told apart. The layer's copies are spectators, and whatever the equation names is added to them. Every structure has that same count, which stay whole on the slab but are arranged anew, and its energy is taken against the layer alone, as its own search arranged it, which needn't be the lowest way. What is added can squeeze the spectators into the rest of a small cell, which can cost more than on a wide face at this coverage. Only a metal atom that is added, bare or in a complex, may bond to spectators, and not if one of its ligands is their like. Any other bond to one counts as another species, and so as another step. Whether such a layer would form, or last at a process's temperature, isn't tested here.", "the_layer_alone_in_rev-vdW-DF2": {"copies_by_their_bonds": {"Br to 3 Mo": 4}}, "known_errors": ["Against 9 binding energies of H, O and small molecules on Ru, Rh and Ir, derived from measurements, the mean absolute error was 0.33 eV (29% of the mean size) in rev-vdW-DF2, 0.49 (43%) in r²SCAN+rVV10, 0.33 (29%) in optB88-vdW and 0.29 (25%) in RPBE. In rev-vdW-DF2, all of them were too strong. RPBE's error is mostly that of NH₃ and two alkanes, which it binds too weakly or not at all. In rev-vdW-DF2, 7 differences between them of over 0.2 eV (0.61 on average) were 25% off, and 100% had the right sign. So rev-vdW-DF2 missed our pass mark (0.2 eV and 25%, with differences under 50% off and 85% right in sign). Trends between faces are barely tested. No measured case had a halogen, a precursor or a large ligand, or was on Mo or a compound.", "That check is of clean faces. Among spectators only two values were checked, water's binding among O on Ru and CO's barrier to burning among O on Rh (with 0.44 of a layer, against the measured 0.5), and the mean absolute error was 0.18 eV (20% of the mean size) in rev-vdW-DF2, 0.33 (37%) in r²SCAN+rVV10, 0.18 (21%) in optB88-vdW and 0.27 (30%) in RPBE. These are too few for a pass.", "A lower arrangement may exist. A fragment that is no step's reactant has seldom had such a start.", "Of 161 random states and tops on covered faces, a search twice as long from another seed found one lower by over 0.1 eV for 29 (18%), by 1.12 eV at most, and only a higher one for 25. It found one for 1 of the 2 that had none.", "In 14 random cases with no spin in the narrower cells, VASP's r²SCAN+rVV10 gave the saddles' heights over their two ends within 0.008 eV of this program's on average (1.0% of their mean size), and 0.04 eV at worst."], "search": "The learned potential PET-MAD relaxed 72 starts, and then 32 changes to the lowest. Some were set aside, as it broke up (34 starts). Another learned potential relaxed the lowest again. DFT relaxed 3 of the proposed structures.", "run_times": ["a search for a fragment's layers with the learned potential PET-MAD (78 atoms): 1,186 s on 16 vCPUs (AMD EPYC).", "anneals by molecular dynamics, and relaxations with a learned potential, and not DFT (68 atoms): 87 s on one shared H100.", "relaxations with a learned potential, and not DFT, 2 runs (68 to 75 atoms): 1 s each on one shared H100.", "rev-vdW-DF2 relaxation of a slab in our DFT code, 7 runs (68 to 75 atoms): 43 to 311 s each on 16 vCPUs (AMD EPYC, Intel Xeon).", "rev-vdW-DF2 single point on a slab in our DFT code, with a search for lower electronic states, 2 runs (68 atoms): 23 to 219 s each on 16 vCPUs (AMD EPYC).", "a search for a fragment's poses with the learned potential PET-MAD (71 atoms): 104 s on 16 vCPUs (AMD EPYC).", "a search for a fragment's poses among spectators with the learned potential PET-MAD (75 atoms): 282 s on 16 vCPUs (AMD EPYC).", "r²SCAN+rVV10 single point on a slab in our DFT code, with a search for lower electronic states (68 atoms): 98 s on 16 vCPUs (AMD EPYC).", "optB88-vdW single point on a slab in our DFT code, with a search for lower electronic states (68 atoms): 29 s on 16 vCPUs (AMD EPYC).", "RPBE single point on a slab in our DFT code, with a search for lower electronic states (68 atoms): 28 s on 16 vCPUs (AMD EPYC)."]}